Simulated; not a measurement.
{"formula": "SrCaZn10", "space_group": "Pmmm", "property": "electric field gradients and quadrupole couplings", "method": {"name": "r²SCAN", "program": "dft", "known_error": "In our tests on 74 crystals, 83 quadrupole couplings of various elements lay typically 10% from the measured ones, and within 25% four times in five, though small ones can be far off."}, "notes": ["The gradients are for atoms at rest. Vzz is the tensor's principal value of largest size. A coupling is the size of eQVzz/h, for the isotope's tabulated quadrupole moment Q (Stone, IAEA, INDC(NDS)-0833, 2021). A site's number counts its element's sites in the structure's order."], "caution": "Some of these results are doubtful; see the notes after them.", "values": {"sites": {"Sr": {"Vzz_1e21_V_per_m2": 1.35, "asymmetry": 0.33, "isotope": "87Sr", "quadrupole_coupling_size_MHz": 9.97, "highest_NQR_line_MHz": 1.65}, "Ca": {"Vzz_1e21_V_per_m2": 0.84, "asymmetry": 0.32, "isotope": "43Ca", "quadrupole_coupling_size_MHz": 0.827, "highest_NQR_line_MHz": 0.175}, "Zn1": {"Vzz_1e21_V_per_m2": -2.15, "asymmetry": 0.34, "Vzz_axis": "along a", "isotope": "67Zn", "quadrupole_coupling_size_MHz": 6.35, "highest_NQR_line_MHz": 1.86}, "Zn2": {"Vzz_1e21_V_per_m2": -1.31, "asymmetry": 0.06, "Vzz_axis": "along a", "isotope": "67Zn", "quadrupole_coupling_size_MHz": 3.86, "highest_NQR_line_MHz": 1.16}, "Zn3": {"Vzz_1e21_V_per_m2": -3.77, "asymmetry": 0.07, "Vzz_axis": "along a", "isotope": "67Zn", "quadrupole_coupling_size_MHz": 11.1, "highest_NQR_line_MHz": 3.33}, "Zn4": {"Vzz_1e21_V_per_m2": -4.1, "asymmetry": 0.07, "Vzz_axis": "along a", "isotope": "67Zn", "quadrupole_coupling_size_MHz": 12.1, "highest_NQR_line_MHz": 3.62}, "Zn5": {"Vzz_1e21_V_per_m2": -1.68, "asymmetry": 0.23, "Vzz_axis": "along a", "isotope": "67Zn", "quadrupole_coupling_size_MHz": 4.96, "highest_NQR_line_MHz": 1.47}}}, "structure": {"cell": {"a": 4.186, "b": 5.393, "c": 9.367}, "sites": [["Sr", "1a", 0, 0, 0], ["Ca", "1g", 0, 0.5, 0.5], ["Zn", "1d", 0.5, 0, 0.5], ["Zn", "1f", 0.5, 0.5, 0], ["Zn", "2q", 0, 0, 0.3393], ["Zn", "2r", 0, 0.5, 0.1737], ["Zn", "4v", 0.5, 0.2522, 0.2543]], "relaxed_in": "r²SCAN", "starting_structure": "a calculated one from the Alexandria database"}, "ground_state": {"method": "r²SCAN", "program": "dft", "energy_above_hull_meV_per_atom": 12, "magnetic_order": "none"}, "notes_on_the_results": {"notes": ["At Zn1, a coarser mesh of k-points changes the gradient by 9%.", "At Zn2, a coarser mesh of k-points changes the gradient by 17%.", "At Zn5, a coarser mesh of k-points changes the gradient by 11%.", "At Sr and Ca, a coarser mesh of k-points may change the gradient by up to a quarter, or by 0.04 × 10²¹ V/m² where it is small."]}, "run_times": {"this_property": ["r²SCAN single point with electric field gradients, 2 runs (12 atoms): 11 s (432 k-points) and 18 s (880 k-points) on 16 vCPUs (AMD EPYC)."]}}